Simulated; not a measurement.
{"formula": "NaInGeS3", "space_group": "P2_1/m", "property": "one free layer's structure and bands, and the energy to peel it off the crystal", "method": {"name": "r²SCAN+rVV10, with HSE06 for the gap that is marked so", "program": "dft", "known_error": "In our tests its exfoliation energies lay within the wide scatter of measurements for three crystals and 35% under the one measurement for a fourth, the gaps of 11 monolayers were on average a fifth narrower than tunnelling spectra give on a substrate (which itself narrows them), and the ionisation energies of three dichalcogenides were within 0.15 eV of the usual values on a substrate, so that with the narrow gaps their affinities came out 0.4 to 0.6 eV too large, while wide-gap BN's ionisation energy was 1.5 eV too small. Those tests were all without HSE06."}, "notes": ["X lies along the layer's a, and Y along its b.", "The layer's values leave out spin–orbit coupling.", "The layer was relaxed with about 14 Å of vacuum between its images, keeping its symmetry, and wasn't tested for distortions or unstable vibrations. Its cell is converged to about 0.3% by its stress, with any steps made between relaxations in fixed cells.", "The space group and the ground state are the bulk crystal's, as are the sizes of the errors in the later notes, though their warnings about the method hold for the layer too.", "The remaining notes are on the crystal's structure and ground state.", "The gap in r²SCAN+rVV10 is typically 20 to 30% too narrow, by our tests."], "caution": "Some of these results are doubtful; see the notes after them.", "structure": {"free_layer": {"layer_group_in_its_standard_setting": "p2_1/m11", "cell": {"a": 3.674, "b": 6.772, "gamma": 90.0}, "columns": ["element", "x", "y", "height_Å"], "atoms": [["Na", 0.25, 0.0028, -1.851], ["Na", 0.75, 0.9972, 1.851], ["In", 0.25, 0.4995, -1.589], ["In", 0.75, 0.5005, 1.589], ["Ge", 0.75, 0.5067, -4.724], ["Ge", 0.25, 0.4933, 4.724], ["S", 0.25, 0.3052, -3.877], ["S", 0.75, 0.7144, -2.757], ["S", 0.75, 0.2731, -0.537], ["S", 0.25, 0.7269, 0.537], ["S", 0.25, 0.2856, 2.757], ["S", 0.75, 0.6948, 3.877]], "relaxed_in": "r²SCAN+rVV10"}, "bulk_crystal": {"cell": {"a": 6.713, "b": 3.725, "c": 10.832, "beta": 101.22}, "sites": [["Na", "2e", 0.0493, 0.25, 0.1733], ["In", "2e", 0.5474, 0.25, 0.1494], ["Ge", "2e", 0.3769, 0.25, 0.5606], ["S", "2e", 0.2566, 0.25, 0.9484], ["S", "2e", 0.6384, 0.25, 0.7449], ["S", "2e", 0.8067, 0.25, 0.366]], "relaxed_in": "r²SCAN+rVV10", "starting_structure": "a calculated one from the Open Quantum Materials Database"}}, "values": {"exfoliation_energy_meV_per_Å2": 30.0, "exfoliation_energy_meV_per_atom": 63, "layer_band_gap_eV": 2.29, "layer_gap_is_direct": null, "layer_least_direct_gap_eV": 2.32, "layer_least_direct_gap_at": "a point 0.5 of the way from Γ to Y", "layer_band_gap_hse06_eV": 2.81, "layer_ionisation_energy_eV": 5.81, "layer_electron_affinity_eV": 3.52, "layer_magnetic_order": "none", "layer_thickness_between_outermost_nuclei_Å": 9.45, "layer_strain_when_freed_percent": {"least": -1.4, "greatest": 0.9}, "layer_spacing_in_the_crystal_Å": 10.63, "shortest_contact_between_layers_Å": 2.96}, "ground_state": {"method": "r²SCAN+rVV10", "program": "dft", "energy_above_hull_meV_per_atom": 36, "magnetic_order": "none"}, "notes_on_the_results": {"notes": ["The layer's gap comes out indirect, with its valence top at Γ and its conduction bottom at a point 0.6 of the way from Γ to Y, but by under 0.1 eV, too little for the method to settle.", "In HSE06, by the DFT code, at the same positions and without spin–orbit coupling, the layer's gap is 2.81 eV, direct or nearly so. The crystal's gap in HSE06 is 1.70 eV.", "The shortest contact between the crystal's layers is Ge–Ge, which may be partly a chemical bond, unlike those in the van der Waals crystals of our tests."]}, "run_times": {"this_property": ["r²SCAN+rVV10 single point, 13 runs (12 atoms): from 10 s (72 k-points) to 29 s (24 k-points, cell with vacuum) on 4 vCPUs (Intel Xeon), summing to 3.9 min.", "r²SCAN+rVV10 single point (12 atoms, 72 k-points): 5 s on 16 vCPUs (Intel Xeon).", "r²SCAN+rVV10 relaxation in a fixed cell, 4 runs (12 atoms, 24 k-points, cell with vacuum): from 10 s (4 steps) to 15 s (5 steps) on 16 vCPUs (Intel Xeon), summing to 52 s.", "r²SCAN+rVV10 single point with band energies, 2 runs (12 atoms, 24 k-points, cell with vacuum): 14 s (bands at 32 k-points) and 16 s (bands at 61 k-points) on 16 vCPUs (Intel Xeon).", "r²SCAN+rVV10 single point with band energies (12 atoms, 24 k-points, bands at 10 k-points, cell with vacuum): 35 s on 4 vCPUs (Intel Xeon).", "HSE06 single point with band energies (12 atoms, 18 k-points, bands at 3 k-points, cell with vacuum): 11 s on 32 vCPUs (Intel Xeon).", "HSE06 single point with band energies (12 atoms, 70 k-points, bands at 4 k-points): 30 s on 16 vCPUs (Intel Xeon).", "Together these used 55 vCPU-minutes."]}}